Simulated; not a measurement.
{"formula": "Bi(BF4)3", "space_group": "P6_3/m", "property": "point defect", "of": {"defect": "F vacancy", "site": ["F", "6h", 0.0245, 0.4738, 0.25]}, "method": {"name": "HSE06 supercell at one k-point, with the atoms held where r²SCAN left them after a search in PBEsol, and corrected for its size", "program": "VASP 6.6.1, with our DFT code for the band gap and the permittivities, and pydefect 0.10.1 for the correction", "known_error": "Seven anion vacancies' levels were 0.5 eV from measured ones on average."}, "notes": ["Charges from +1 to −3 were calculated, in a supercell of 96 atoms whose images lie 10.6 Å apart. There, at one mean-value k-point, away from Γ, VASP relaxed twelve defect structures with PBEsol, and then, with r²SCAN, the best at each charge that the defect held. A relaxation stops, often at its first step in the second functional, once it is predicted to gain under 4 meV more in the first or 8 meV in the second, and that gain is counted. One that runs out of steps may have up to 50 meV left. The size correction (after Kumagai and Oba) uses a static permittivity of 7.1 to 12.9 by axis. Of three sites it is on the one that is lowest at a charge of +1, by 0.02 and 0.04 eV in PBEsol. Its other charges were started only there, and on another site its levels may differ.", "Each charge's spin was chosen at a k-point that splits degenerate levels, and in PBEsol unless another came close there, so a higher one may be the true one. Only the nearest neighbours are listed, so longer bonds may be left out.", "In such a compound of Bi, HSE06's gap may be too wide as well as too narrow, and the levels' depths err with it.", "The remaining notes are on the crystal's structure and ground state.", "Without spin–orbit coupling, the gap in r²SCAN of a compound of Pb, Bi or Po can be far wider than the real one, as it is in PbTe and Bi₂Te₃.", "With spin–orbit coupling a gap in r²SCAN is usually too narrow, so it needn't be nearer the real one than the gap without."], "caution": "Some of these results are doubtful; see the notes after them.", "values": {"host_band_gap_eV": 7.96, "stable_charges": null, "transition_levels": [{"charges": "+1/-1", "above_valence_band_eV": null, "below_conduction_band_eV": null}]}, "structure": {"cell": {"a": 8.947, "c": 5.754}, "sites": [["Bi", "2c", "1/3", "2/3", 0.25], ["B", "6h", 0.3836, 0.0923, 0.25], ["F", "6h", 0.0245, 0.4738, 0.25], ["F", "6h", 0.2123, 0.0115, 0.25], ["F", "12i", 0.2018, 0.7456, 0.5515]], "relaxed_in": "r²SCAN", "starting_structure": "a guess, made by putting other elements into another crystal's structure, and relaxing or resizing it with learned potentials"}, "ground_state": {"method": "r²SCAN", "program": "our DFT code", "energy_above_hull_meV_per_atom": 0, "magnetic_order": "none"}, "notes_on_the_results": {"notes": ["VASP then ran HSE06 on five of the defect's structures and on the perfect cell, with the atoms held. Those are the states that were stable in r²SCAN or might become so, and the hybrid hasn't tested any other charge. The valence-band top is the perfect cell's highest level, moved by r²SCAN's step from its k-point to the true top, and the gap of 8.0 eV is HSE06's by our DFT code. These values leave out spin–orbit coupling, which narrows the ground state's gap by 1.62 eV.", "The study in r²SCAN has these doubts. At a charge of −1, but for the move of the conduction-band bottom to HSE06's, electrons are bound hardly more deeply than in the perfect crystal, if at all, and may lie on the host. So that charge isn't counted. A charge more negative than −1 would be unusual for this defect, and isn't counted. Whether a charge more negative than +1 is stable isn't known, since that turns on an energy that this method can't give. The hybrid ran only on its structures, so a level beside a charge of −1 and −2 isn't settled here either.", "As the Fermi level rises through the gap, the defect's charge seems to go from +1 to −1, then −2, then −3. (+1/−1) isn't settled, and came out 5.85 eV above the valence-band top and 2.10 eV below the conduction-band bottom. It takes more than one electron at once (negative U), and there the charge 0 lies 0.19 eV higher. (−1/−2) isn't settled, and came out 6.88 eV above the valence-band top and 1.08 eV below the conduction-band bottom. (−2/−3) isn't settled, and came out 7.51 eV above the valence-band top and 0.45 eV below the conduction-band bottom.", "Counting from the valence-band top, the study from r²SCAN's energies, in the same gap, has (+1/−1) at 5.88 eV; (−1/−2) at 7.02 eV; (−2/−3) at 7.53 eV. Not all of that study's levels are settled.", "At a charge of +1, its nearest B (at first 1.43 Å away) moves about 0.6 Å outwards. At a charge of −1, its nearest B (at first 1.43 Å away) moves about 0.2 Å inwards. At a charge of −2, with one unpaired electron and 89% of the atoms' spin on one Bi, one F atom nearby moves 1.1 Å, and then has 1 B at 1.38 Å, while 3 other F atoms move 0.5 to 0.8 Å. At a charge of −3, with two unpaired electrons and 90% of the atoms' spin on two Bi, one F atom nearby moves 1.2 Å, to lie between two empty sites, and then has 1 B at 1.38 Å, while 9 other F atoms move 0.6 to 1.1 Å.", "At a charge of −2 or −3 the defect has more electrons than its kind usually holds. The extra electrons may be trapped on the host's atoms beside it, and no run shows whether they would be lower if trapped far away."]}, "run_times": {"this_property": ["Our DFT code, HSE06 single point with band energies (32 atoms, 36 k-points, bands at 1 k-point): 1.9 min on 16 vCPUs (AMD EPYC).", "Our DFT code, r²SCAN single point with band energies (32 atoms, 80 k-points, bands at 4 k-points): 8 s on 16 vCPUs (AMD EPYC).", "Our DFT code, r²SCAN DFPT Γ-point phonons, permittivity and Born charges with their ground state (32 atoms, 36 k-points, further k-points of its own for the field's response): 67 s on 16 vCPUs (AMD EPYC).", "pydefect, finite-size charge corrections, 17 runs: 2 to 3 s each on 4 vCPUs, summing to 40 s.", "Its runs, timed or not, include those on the perfect crystal, and the semilocal search for the defect's structures."]}}